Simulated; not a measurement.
{"material": "amorphous SiO₂/largely crystalline HfO₂ with an oxide layer of 75% Ca and 25% Ti", "family": "dipole layers between amorphous silica and largely crystalline hafnia", "design": {"dopant": "Ti", "codopant": "Ca", "share": 75}, "added_cations_1e14_per_cm2": {"Ca": 5.44, "Ti": 1.81}, "method": "Learned potentials made this structure. NEP89 quenched the two films, and PET-MAD relaxed them, and then, with every mass set to 25 u, melted the middle of the stack at 5000 K, held it at 3200 K for 4.5 ps, cooled it to 1400 K in 9 ps and then to 100 K, and relaxed it. r²SCAN at 500 eV (PAW, Γ point, dipole correction) then relaxed it for up to 12 steps, towards 0.12 eV/Å. Atoms tagged 0 stayed where the potentials put them, and those tagged 2 moved as one body. The undoped stacks' and crystalline oxides' values were calculated beforehand in the DFT code, with the same PAW files. A threshold shift is the vacuum step of a blank, which is the same stack with a layer of HfO₂, less this stack's.", "check_against_measurements": "This method missed its check: for six elements, differences between mean shifts were 0.32 V off, where 0.25 was allowed and predicting no change gives 0.44. That supports a large change's direction, and not its size. The other quantities are unchecked. No measured shift was compared for Ca. Measured with Ti alone, in other stacks: about +0.25 V for 1 nm of its oxide (Maeng et al., Applied Physics Letters 96, 082905, 2010).", "limits": "There is no silicon channel, gate metal or fixed charge, and the layer was put at the interface by hand. The potentials have no explicit long-range electrostatics. PET-MAD's energies favour large dipoles more than r²SCAN's do, so it probably exaggerates differences between layers. The slab's free faces can set its gap. The melt's height is fixed by an assumed volume for each oxide, which the added thickness mostly repeats.", "note": "This is one small glass. Its step scatters from glass to glass by 0.6 to 1.2 V, depending on the layer, so only the mean of many is a prediction. A state's shares are as the DFT code divides it among the atoms, and another division would give other shares.", "zero_of_the_shifts": "The blank only adds HfO₂ to HfO₂, which should shift nothing, yet its vacuum step lies 0.26 ± 0.05 V from that of the stack with no layer, for an unknown cause. So the zero of these shifts is unsure by about that much, and those from the blank were mostly more negative than the measured ones.", "threshold_shift_of_all_cells_V": {"mean": -0.563, "standard_error": 0.072, "cells": 128, "mean_from_the_stack_with_no_layer": -0.298}, "r2SCAN": {"vacuum_step_hafnia_less_silica_eV": -0.774, "slab_gap_eV": 3.953, "highest_filled_state_shares": {"Si": 0.03, "O": 0.95, "Hf": 0.01, "Ca": 0.01, "Ti": 0.0}, "lowest_empty_state_shares": {"Si": 0.01, "O": 0.29, "Hf": 0.13, "Ca": 0.03, "Ti": 0.54}, "threshold_shift_V": -1.368, "largest_force_left_eV_per_angstrom": 0.067, "dopants": {"Ca": {"effective_coordination_number": 5.32, "oxygen_bond_angstrom": 2.397, "share_of_its_oxygens_on_Si": 0.56, "share_of_its_oxygens_on_Hf": 0.52}, "Ti": {"effective_coordination_number": 3.79, "oxygen_bond_angstrom": 1.822, "share_of_its_oxygens_on_Si": 0.38, "share_of_its_oxygens_on_Hf": 0.38}}, "Si_O_Si_bridges": 42, "oxygens_on_one_Si": 12, "O_O_bonds": 0}, "structure_from_the_learned_potentials": {"cell_angstrom": [10.5, 10.5, 29.0], "elements": "Si Si O O O Si O Si Si O O Si O O Si O O O O O O Si O O Si Si Si Si O O O Si O O O O Si O Si O O O O O Si O O O Si O O Si O Si O O Si O O O Si O Si O O O O O Si O Si O Hf O Hf O O O O O O O O O Hf Hf Hf Hf O O O O O O O Hf Hf Hf O O O O O Hf Hf O O O O Hf O Hf O O O Hf O Hf Hf O Hf O O Hf O O O O Hf Hf Hf O Hf O O O O O Hf O Hf O O O O Ca Ca O Ti Ca O Ca O O Ca O Ti O Ca O O O", "tags": "110100111011100001001011010000100110001000000011011111000101111100111011111111111121212121222112112221222221222212122122121212212121112121111222111111111111111111", "positions_angstrom": [[10.421, 4.508, 12.324], [5.627, 7.458, 9.67], [6.332, 1.3, 5.359], [2.927, 6.416, 13.467], [5.314, 8.679, 8.566], [4.929, 1.329, 6.213], [4.996, 1.268, 11.915], [7.656, 4.04, 10.703], [0.998, 9.875, 12.222], [9.841, 3.925, 7.086], [6.828, 6.699, 13.361], [6.698, 1.284, 11.99], [8.971, 4.498, 11.612], [1.359, 10.039, 5.606], [8.41, 9.022, 7.553], [3.289, 8.158, 5.786], [5.456, 6.79, 6.582], [0.916, 3.425, 11.661], [3.045, 9.826, 7.798], [9.927, 9.384, 7.124], [4.324, 6.516, 10.143], [8.284, 3.799, 7.548], [2.981, 2.414, 10.427], [10.188, 10.058, 11.19], [10.483, 0.13, 6.251], [0.601, 8.998, 15.154], [7.74, 1.018, 6.133], [6.879, 6.454, 7.277], [4.402, 2.863, 6.293], [0.426, 1.409, 7.121], [2.219, 0.431, 11.892], [3.821, 6.833, 6.565], [3.861, 0.31, 5.522], [5.952, 7.989, 11.151], [10.192, 4.028, 13.84], [8.003, 7.577, 6.948], [0.567, 2.962, 7.512], [3.082, 6.84, 8.043], [1.674, 3.387, 10.251], [7.867, 2.301, 7.12], [8.279, 9.181, 9.145], [9.19, 0.723, 5.38], [6.716, 6.516, 8.896], [3.444, 5.372, 5.938], [4.472, 10.071, 8.572], [1.948, 3.514, 6.938], [5.13, 4.137, 13.938], [4.033, 10.44, 10.052], [2.856, 9.693, 6.168], [6.491, 4.959, 11.214], [7.308, 2.542, 11.208], [3.302, 5.716, 9.18], [8.45, 8.203, 11.669], [4.811, 3.281, 15.275], [8.104, 3.951, 9.139], [0.556, 2.949, 9.13], [3.469, 4.04, 6.888], [0.603, 10.034, 13.823], [7.447, 10.14, 6.915], [7.737, 10.47, 17.826], [7.003, 7.987, 12.41], [0.81, 7.492, 14.489], [1.521, 7.056, 13.055], [0.542, 5.994, 12.31], [3.98, 4.497, 8.393], [5.157, 0.792, 7.746], [2.133, 4.97, 10.005], [7.465, 0.073, 11.17], [3.556, 1.031, 11.136], [7.414, 4.981, 6.852], [8.656, 9.546, 10.748], [1.576, 8.361, 12.077], [7.576, 6.601, 19.426], [9.388, 0.118, 19.756], [7.606, 1.153, 19.561], [4.119, 2.646, 18.063], [2.358, 0.123, 19.747], [7.569, 5.084, 18.071], [9.297, 7.936, 19.914], [0.609, 0.001, 17.956], [7.583, 7.911, 17.835], [9.332, 2.625, 19.98], [2.372, 9.604, 23.632], [5.794, 5.437, 19.764], [2.37, 2.92, 22.107], [2.451, 3.873, 17.988], [5.869, 8.169, 22.113], [9.42, 9.257, 18.184], [4.12, 6.766, 21.627], [9.594, 5.413, 19.416], [9.372, 9.6, 23.637], [7.62, 9.288, 21.82], [2.369, 1.544, 23.579], [7.526, 2.551, 18.13], [5.026, 1.634, 15.246], [4.122, 0.255, 23.204], [2.31, 9.224, 18.213], [9.188, 3.773, 18.298], [2.37, 6.794, 23.582], [0.62, 9.288, 21.817], [0.623, 6.767, 21.626], [5.862, 7.932, 19.826], [0.62, 4.038, 21.814], [5.87, 2.921, 22.107], [7.621, 0.254, 23.205], [2.368, 4.353, 23.634], [7.619, 6.768, 21.626], [9.222, 3.405, 16.274], [4.119, 1.517, 21.623], [7.621, 5.504, 23.206], [0.623, 1.516, 21.621], [9.371, 2.92, 22.107], [8.862, 5.926, 15.335], [5.872, 4.349, 23.636], [5.839, 2.641, 19.998], [4.12, 5.504, 23.208], [7.622, 1.516, 21.622], [5.806, 9.244, 18.023], [0.621, 5.504, 23.205], [9.371, 6.791, 23.58], [0.648, 1.336, 19.513], [4.121, 4.038, 21.819], [4.068, 7.918, 17.86], [9.371, 8.17, 22.111], [2.424, 7.926, 19.948], [4.124, 9.29, 21.816], [9.37, 1.54, 23.576], [3.963, 10.464, 17.77], [2.372, 8.171, 22.11], [4.078, 1.271, 19.508], [0.621, 0.255, 23.203], [5.827, 0.102, 19.558], [4.11, 6.572, 19.41], [1.168, 5.08, 16.652], [5.87, 9.598, 23.641], [3.27, 3.556, 15.811], [9.371, 4.351, 23.634], [4.16, 5.225, 17.791], [5.83, 3.955, 18.325], [3.963, 9.969, 14.144], [0.643, 6.649, 19.56], [5.872, 1.538, 23.574], [7.621, 4.038, 21.817], [5.868, 6.789, 23.582], [6.064, 3.697, 16.256], [7.446, 4.626, 13.788], [7.458, 1.719, 16.036], [2.224, 5.402, 19.355], [10.154, 4.773, 15.527], [7.746, 7.914, 15.403], [9.686, 9.09, 15.959], [4.802, 5.712, 12.381], [6.992, 1.317, 13.581], [6.086, 9.567, 16.006], [2.984, 0.788, 15.691], [1.919, 9.281, 16.069], [5.581, 10.386, 14.393], [6.713, 9.178, 13.446], [3.049, 6.081, 15.728], [0.638, 2.847, 18.102], [0.622, 7.907, 18.041], [2.397, 2.674, 19.933]]}, "structure_after_r2SCAN": {"cell_angstrom": [10.5, 10.5, 29.0], "elements": "Si Si O O O Si O Si Si O O Si O O Si O O O O O O Si O O Si Si Si Si O O O Si O O O O Si O Si O O O O O Si O O O Si O O Si O Si O O Si O O O Si O Si O O O O O Si O Si O Hf O Hf O O O O O O O O O Hf Hf Hf Hf O O O O O O O Hf Hf Hf O O O O O Hf Hf O O O O Hf O Hf O O O Hf O Hf Hf O Hf O O Hf O O O O Hf Hf Hf O Hf O O O O O Hf O Hf O O O O Ca Ca O Ti Ca O Ca O O Ca O Ti O Ca O O O", "tags": "110100111011100001001011010000100110001000000011011111000101111100111011111111111121212121222112112221222221222212122122121212212121112121111222111111111111111111", "positions_angstrom": [[10.389, 4.552, 12.267], [5.614, 7.455, 9.645], [6.332, 1.3, 5.359], [2.769, 6.699, 13.447], [5.314, 8.679, 8.566], [4.929, 1.329, 6.213], [4.91, 1.245, 11.964], [7.586, 4.123, 10.685], [0.869, 10.009, 12.089], [9.841, 3.925, 7.086], [6.57, 6.868, 13.345], [6.617, 1.368, 11.956], [8.928, 4.47, 11.594], [1.359, 10.039, 5.606], [8.41, 9.022, 7.553], [3.289, 8.158, 5.786], [5.456, 6.79, 6.582], [0.906, 3.465, 11.639], [3.045, 9.826, 7.798], [9.927, 9.384, 7.124], [4.317, 6.516, 10.119], [8.284, 3.799, 7.548], [2.995, 2.464, 10.386], [10.075, 10.205, 11.074], [10.483, 0.13, 6.251], [0.317, 9.196, 14.972], [7.74, 1.018, 6.133], [6.879, 6.454, 7.277], [4.402, 2.863, 6.293], [0.426, 1.409, 7.121], [2.118, 0.517, 11.77], [3.821, 6.833, 6.565], [3.861, 0.31, 5.522], [5.877, 8.094, 11.079], [10.251, 4.099, 13.792], [8.003, 7.577, 6.948], [0.567, 2.962, 7.512], [3.082, 6.84, 8.043], [1.667, 3.409, 10.239], [7.867, 2.301, 7.12], [8.279, 9.181, 9.145], [9.19, 0.723, 5.38], [6.716, 6.516, 8.896], [3.444, 5.372, 5.938], [4.472, 10.071, 8.572], [1.948, 3.514, 6.938], [4.841, 4.136, 13.646], [4.027, 10.474, 10.038], [2.856, 9.693, 6.168], [6.492, 5.124, 11.233], [7.081, 2.652, 11.129], [3.292, 5.716, 9.168], [8.343, 8.34, 11.715], [4.471, 3.402, 15.031], [8.104, 3.951, 9.139], [0.556, 2.949, 9.13], [3.469, 4.04, 6.888], [0.433, 10.233, 13.668], [7.447, 10.14, 6.915], [7.376, 10.746, 17.608], [6.853, 8.122, 12.376], [0.551, 7.69, 14.311], [1.346, 7.205, 12.93], [0.469, 6.06, 12.187], [3.98, 4.497, 8.393], [5.157, 0.792, 7.746], [2.11, 4.993, 9.979], [7.385, 0.191, 11.089], [3.509, 1.065, 11.1], [7.414, 4.981, 6.852], [8.564, 9.636, 10.724], [1.383, 8.48, 11.924], [7.258, 6.888, 19.189], [9.064, 0.442, 19.503], [7.267, 1.473, 19.333], [3.829, 2.966, 17.86], [2.012, 0.452, 19.559], [7.234, 5.398, 17.796], [8.97, 8.247, 19.69], [0.304, 0.323, 17.709], [7.299, 8.198, 17.63], [8.996, 2.946, 19.739], [2.029, 9.925, 23.391], [5.461, 5.742, 19.502], [2.026, 3.241, 21.865], [2.159, 4.184, 17.659], [5.526, 8.49, 21.871], [9.097, 9.556, 17.988], [3.777, 7.087, 21.385], [9.25, 5.73, 19.154], [9.028, 9.921, 23.396], [7.276, 9.609, 21.578], [2.026, 1.865, 23.338], [7.202, 2.849, 17.88], [4.764, 1.753, 15.029], [3.779, 0.576, 22.963], [1.971, 9.551, 18.067], [8.839, 4.078, 18.052], [2.027, 7.116, 23.341], [0.277, 9.608, 21.575], [0.28, 7.088, 21.384], [5.52, 8.24, 19.572], [0.277, 4.359, 21.573], [5.527, 3.242, 21.866], [7.278, 0.574, 22.964], [2.025, 4.674, 23.392], [7.275, 7.089, 21.385], [8.891, 3.725, 16.039], [3.776, 1.838, 21.382], [7.277, 5.825, 22.964], [0.279, 1.837, 21.38], [9.027, 3.241, 21.865], [8.706, 6.182, 14.992], [5.528, 4.67, 23.394], [5.53, 2.964, 19.76], [3.776, 5.825, 22.966], [7.278, 1.837, 21.381], [5.474, 9.546, 17.844], [0.278, 5.824, 22.963], [9.027, 7.112, 23.338], [0.325, 1.686, 19.265], [3.777, 4.359, 21.577], [3.688, 8.202, 17.628], [9.027, 8.491, 21.869], [2.086, 8.234, 19.73], [3.78, 9.611, 21.574], [9.027, 1.861, 23.334], [3.633, 10.755, 17.582], [2.028, 8.492, 21.868], [3.745, 1.596, 19.289], [0.278, 0.576, 22.961], [5.495, 0.424, 19.355], [3.771, 6.849, 19.174], [0.957, 5.454, 16.422], [5.526, 9.919, 23.4], [2.921, 3.51, 15.574], [9.028, 4.672, 23.392], [3.839, 5.536, 17.499], [5.501, 4.253, 18.057], [3.661, 10.052, 13.984], [0.322, 6.928, 19.336], [5.528, 1.859, 23.333], [7.278, 4.359, 21.575], [5.524, 7.11, 23.34], [5.712, 3.914, 15.991], [7.188, 4.753, 13.712], [7.184, 1.913, 15.819], [1.913, 5.714, 19.086], [9.968, 5.029, 15.333], [7.468, 8.089, 15.291], [9.4, 9.335, 15.744], [4.609, 5.875, 12.36], [6.937, 1.464, 13.529], [5.738, 9.7, 15.82], [2.651, 1.008, 15.424], [1.65, 9.405, 15.896], [5.271, 10.526, 14.218], [6.501, 9.365, 13.319], [2.621, 7.028, 15.753], [0.306, 3.198, 17.852], [0.296, 8.209, 17.839], [2.061, 2.991, 19.682]]}, "run_times": ["melt and quench of 2 cells with the learned potential PET-MAD, 64 runs (162 atoms): 3,599 to 6,695 s each on 4 vCPUs (AMD EPYC, Intel Xeon).", "r²SCAN relaxation, 128 runs (162 atoms): 122 to 796 s each on 16 vCPUs (AMD EPYC, Intel Xeon).", "HSE06 single point, 4 runs (162 atoms): 448 to 781 s each on 16 vCPUs (AMD EPYC, Intel Xeon)."]}